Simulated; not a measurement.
{"formula": "Sr3CaSe4", "space_group": "P4/mmm", "property": "Bader charges", "method": {"name": "r²SCAN+rVV10, with Bader's analysis of the density", "program": "our DFT code", "known_error": "In our tests on over 100 crystals, our DFT code's and VASP's mean charges of an element differed by 0.01 e in the median, and by about 0.3 e at most, in perchlorates, where our DFT code's match a calculation with all the electrons."}, "notes": ["A Bader charge is not an oxidation state: in a salt it's usually smaller, and in an alloy it also counts how the atoms share the space.", "Our own script averages the atoms' charges, and gives any maximum of the density on a bond between two like atoms of a non-metal or metalloid to those atoms.", "The remaining notes are on the crystal's structure and ground state.", "The gap in r²SCAN+rVV10 is typically 20 to 30% too narrow, by our tests."], "structure": {"cell": {"a": 4.364, "c": 12.317}, "sites": [["Sr", "1a", 0, 0, 0], ["Sr", "2h", 0.5, 0.5, 0.2532], ["Ca", "1b", 0, 0, 0.5], ["Se", "1c", 0.5, 0.5, 0], ["Se", "1d", 0.5, 0.5, 0.5], ["Se", "2g", 0, 0, 0.2561]], "relaxed_in": "r²SCAN+rVV10", "starting_structure": "a calculated one from the Open Quantum Materials Database"}, "values": {"mean_charges_e": {"Sr": 1.5, "Ca": 1.53, "Se": -1.5}, "mean_basin_volumes_Å3": {"Sr": 19.1, "Ca": 14.8, "Se": 40.6}}, "ground_state": {"method": "r²SCAN+rVV10", "program": "our DFT code", "energy_above_hull_meV_per_atom": 16, "magnetic_order": "none"}, "run_times": {"this_property": ["Our DFT code, r²SCAN+rVV10 single point with Bader charges (8 atoms, 243 k-points): 13 s on 4 vCPUs (AMD EPYC)."]}}